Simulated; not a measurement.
{"formula": "Rb3Sc2UTe6", "space_group": "C2/m", "property": "magnetic ordering temperature, exchange couplings and magnons", "method": {"name": "r²SCAN+rVV10 fit to collinear orders' energies, with a classical Monte Carlo", "program": "The DFT code and UppASD 6.0.2", "known_error": "Our tests had too few crystals with such spins to give its error."}, "notes": ["These values belong to the calculated collinear order, which may well not be the real one, and another order would have others.", "The couplings are from the energies of collinear orders, with the relaxed crystal held. 10 runs were made, in cells of up to 24 atoms. The k-meshes have 24 to 32 points.", "The Curie–Weiss temperature is much rougher than an ordering temperature, and can have the wrong sign where couplings compete.", "With the same couplings, quantum spins S would have mean-field and Curie–Weiss temperatures (S + 1)/S times as large as these classical ones.", "The remaining notes are on the crystal's structure and ground state.", "A partly filled 5f shell has several states in r²SCAN, and a calculation can end in one that is up to 0.1 eV per atom above the lowest, with another gap and another ranking of the magnetic orders.", "The ground state's moments on uranium are the spins alone, without the orbital moments that spin–orbit coupling brings. The real moments on uranium, and their order, may be quite different, or they may vanish.", "The ground state's two gaps alone don't show whether spin–orbit coupling has inverted the bands.", "With spin–orbit coupling a gap in r²SCAN+rVV10 is usually too narrow, unless the bands are inverted, so it needn't be nearer the real one than the gap without.", "r²SCAN+rVV10 can choose the wrong magnetic order, or give one to a crystal that really has none."], "caution": "Some of these results are doubtful; see the notes after them.", "values": {"curie_temperature_K": null}, "structure": {"cell": {"a": 7.642, "b": 13.233, "c": 8.793, "beta": 106.9}, "sites": [["Rb", "2a", 0, 0, 0], ["Rb", "4g", 0, 0.3392, 0], ["Sc", "4h", 0, 0.1674, 0.5], ["U", "2d", 0, 0.5, 0.5], ["Te", "4i", 0.2135, 0, 0.6948], ["Te", "8j", 0.2416, 0.3243, 0.6973]], "relaxed_in": "r²SCAN+rVV10", "starting_structure": "a calculated one from the Alexandria database"}, "ground_state": {"method": "r²SCAN+rVV10", "program": "dft", "energy_above_hull_meV_per_atom": 10, "magnetic_order": "ferromagnetic", "kind_of_order_is_decided_in_this_method": false}, "notes_on_the_results": {"notes": ["Those differ slightly, which adds to the error of any difference between the runs, and can by itself fail a check.", "The fit is too poor for any of the figures below to be given as a value. Such a misfit comes from couplings of more than two spins, from orbitals that are filled differently in different orders, or from longer couplings than could be fitted.", "They are fitted to E = −Σ J e·e over pairs of unit vectors, so a positive J favours parallel spins. There are 3 couplings, out to 8.8 Å, which take in those of longer bonds. Of the couplings, 1 is too small to tell from none, and taken as none. The fit misses the energies by 0.13 meV per spin, where those energies span 1.4 meV per spin. The spins are U 3.0 μB, by the orders' net moments. Spin–orbit coupling is left out, and the functional describes the f moments of U badly, so what follows may be far from the truth.", "The chief couplings in meV, each with the first atom's number of such neighbours: U–U +0.38 (2 at 7.64 Å), +0.23 (4 at 7.64 Å).", "All of one atom's couplings add up to: U +1.68 meV.", "In the model this order is stable against every small turn, so no spiral, canting or other order lies lower.", "In a classical Monte Carlo (UppASD) it orders at 3.0 K, against 6.5 K in mean field. In one direction its order has next to no stiffness, since its layers or chains are hardly coupled or since couplings cancel, and a lone layer or chain of such spins never quite orders. So the Monte Carlo's figure is only an estimate: the temperature at which the order spreads across the finite sample that was simulated, or across one of its layers. Whether and where the real crystal orders would depend on its anisotropy and on quantum fluctuations, which are left out. The Curie–Weiss temperature is +6.5 K for these classical spins.", "Magnons, by UppASD's linear spin-wave theory without anisotropy: their band is 1.7 meV wide, and some spins twist almost freely, at least in one direction, so no stiffness is given for the long waves.", "The remaining notes are on the crystal's structure and ground state.", "The magnetic order is undecided, since the lowest states are too close to rank with confidence. The spins lie 7.6 Å or more apart and hardly couple, so they would be paramagnetic at all but the lowest temperatures.", "The gap depends on the order: in r²SCAN+rVV10 and on the same k-points, another state, with opposed spins and no net moment, has a gap that is 0.09 eV wider.", "In r²SCAN+rVV10, a gap as narrow as this crystal's is often half the real one, or less."]}, "run_times": {"this_property": ["r²SCAN+rVV10 single point, 4 runs (24 atoms, 24 k-points, spin-polarised): 78 s to 3.3 min each on 16 vCPUs (Intel Xeon), summing to 9.3 min.", "r²SCAN+rVV10 single point, 6 runs (24 atoms, spin-polarised): from 69 s (32 k-points) to 3.5 min (30 k-points) on 16 vCPUs (Intel Xeon), summing to 11 min.", "UppASD, classical Heisenberg Monte Carlo temperature scan with the model's ground state and spin waves (1 spin and 3 couplings per cell, supercells of some thousands of spins): 38 s on 16 vCPUs (AMD EPYC).", "Together these used 5.5 vCPU-hours."]}}